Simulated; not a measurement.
{"formula": "C13H15N5O2S", "space_group": "P-1", "property": "spin–orbit splittings at the band edges", "method": {"name": "r²SCAN with spin–orbit coupling", "program": "dft", "known_error": "In our tests on 11 semiconductors with no atom heavier than tellurium, r²SCAN's split-off energies were typically 5% under the measured ones (in Carrier and Wei, arXiv:cond-mat/0403409), while its gaps are usually too narrow, and its spin splittings have had only one test against measurement (Sakano et al., arXiv:1205.3005)."}, "notes": ["The bands, and so the gap, were made self-consistent with spin–orbit coupling, with no atom moved.", "The crystal has an inversion, which with time reversal keeps every level twofold, so no band's spins are split.", "Coordinates of k are in the reciprocal axes of the conventional cell.", "The remaining notes are on the crystal's structure and ground state.", "In a crystal of molecules, the gap in r²SCAN+rVV10 was typically 35 to 45% narrower than by G₀W₀ in our tests."], "values": {"r²SCAN_gap_without_the_coupling_eV": 3.15, "r²SCAN_gap_with_the_coupling_eV": 3.15, "valence_top_at": "near k = (−0.38, 0.17, 0.54)", "conduction_bottom_at": "near k = (−0.5, 0.04, 0.5)", "valence_spin_splitting_meV": 0, "valence_spin_splitting_coefficient_α_eV_Å": 0, "conduction_spin_splitting_meV": 0, "conduction_spin_splitting_coefficient_α_eV_Å": 0}, "structure": {"cell": {"a": 6.741, "b": 8.66, "c": 12.152, "alpha": 90.67, "beta": 100.37, "gamma": 101.92}, "sites": [["C", "2i", 0.0059, 0.2364, 0.1467], ["C", "2i", 0.1523, 0.1808, 0.5738], ["C", "2i", 0.1615, 0.5787, 0.3657], ["C", "2i", 0.2171, 0.636, 0.8295], ["C", "2i", 0.2675, 0.0965, 0.1039], ["C", "2i", 0.3226, 0.5228, 0.315], ["C", "2i", 0.3287, 0.0971, 0.5861], ["C", "2i", 0.3648, 0.5739, 0.2115], ["C", "2i", 0.3733, 0.5803, 0.7806], ["C", "2i", 0.4142, 0.6322, 0.6769], ["C", "2i", 0.4385, 0.98, 0.2691], ["C", "2i", 0.435, 0.418, 0.3694], ["C", "2i", 0.4867, 0.4772, 0.8363], ["H", "2i", 0.0268, 0.1161, 0.6116], ["H", "2i", 0.0734, 0.3634, 0.0033], ["H", "2i", 0.0589, 0.6286, 0.3029], ["H", "2i", 0.0682, 0.4824, 0.4032], ["H", "2i", 0.0931, 0.19, 0.4847], ["H", "2i", 0.1611, 0.0988, 0.248], ["H", "2i", 0.2032, 0.2997, 0.6132], ["H", "2i", 0.2311, 0.6708, 0.4319], ["H", "2i", 0.2767, 0.6525, 0.166], ["H", "2i", 0.2851, 0.9797, 0.5442], ["H", "2i", 0.3276, 0.7134, 0.634], ["H", "2i", 0.4026, 0.3752, 0.4492], ["H", "2i", 0.4602, 0.1631, 0.5538], ["H", "2i", 0.4592, 0.4372, 0.9173], ["H", "2i", 0.5038, 0.9797, 0.1103], ["O", "2i", 0.3299, 0.0037, 0.3354], ["O", "2i", 0.3934, 0.0782, 0.705], ["N", "2i", 0.0165, 0.6672, 0.9381], ["N", "2i", 0.1196, 0.7491, 0.7835], ["N", "2i", 0.1442, 0.1399, 0.1687], ["N", "2i", 0.1571, 0.5809, 0.9226], ["N", "2i", 0.4033, 0.0097, 0.1567], ["S", "2i", 0.2674, 0.1404, 0.9707]], "relaxed_in": "r²SCAN+rVV10", "starting_structure": "a measured one from the Crystallography Open Database"}, "ground_state": {"method": "r²SCAN+rVV10", "program": "dft", "energy_above_hull_meV_per_atom": 183, "magnetic_order": "none"}, "notes_on_the_results": {"notes": ["Without the coupling, neither edge is a threefold level that lies clear of the other bands, so no split-off energy is given."]}, "run_times": {"this_property": ["r²SCAN single point, 2 runs (72 atoms): 11 s (18 k-points) and 15 s (72 k-points) on 16 vCPUs.", "r²SCAN single point with band energies, 3 runs (72 atoms, 18 k-points): from 18 s (bands at 15 k-points) to 23 s (bands at 96 k-points) on 16 vCPUs, summing to 62 s.", "r²SCAN+SOC single point with band energies (72 atoms, 18 k-points, with a search for the band edges over many further k-points): 22 s on 16 vCPUs (AMD EPYC).", "Together these used 29 vCPU-minutes."]}}